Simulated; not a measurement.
{"formula": "FrNiCl3", "space_group": "P6_3/mmc", "property": "magnetic ordering temperature, exchange couplings and magnons", "method": {"name": "r²SCAN+U+rVV10 (U = 2.4 eV on Ni) fit to collinear orders' energies, with a classical Monte Carlo", "program": "The DFT code and UppASD 6.0.2", "known_error": "On oxides and fluorides with a U it was mostly too low, and came within a quarter of the measured ordering temperature for 7 of 9 in our first test but only 1 of 11 in a second, where it gave 0.1 to 2 times the measured one, and it was far too high for a ferromagnetic iodide."}, "notes": ["These values belong to the calculated collinear order, which may well not be the real one, and another order would have others.", "The couplings are from the energies of collinear orders, with the relaxed crystal held. 10 runs were made, in cells of up to 20 atoms. The k-meshes have 16 to 64 points.", "The Curie–Weiss temperature is much rougher than an ordering temperature, and can have the wrong sign where couplings compete.", "A coupling's neighbours are the number of such pairs that an atom of its first site has, on average.", "With the same couplings, quantum spins S would have mean-field and Curie–Weiss temperatures (S + 1)/S times as large as these classical ones.", "With a U the couplings and magnons may still be too strong. Classical spins order too low, which can hide that in the temperature.", "The values leave out spin–orbit coupling.", "The remaining notes are on the crystal's structure and ground state.", "Nearly all the compounds of Fr from which the hull is built are copies of like elements' compounds, so a missing competing phase is likelier than usual.", "In our tests on five chlorides and bromides, the gap in r²SCAN with a U was up to 1.5 eV too narrow.", "r²SCAN+U+rVV10 can choose the wrong magnetic order, or give one to a crystal that really has none."], "caution": "Some of these results are doubtful; see the notes after them.", "values": {"neel_temperature_K": null, "mean_field_temperature_K": null, "curie_weiss_temperature_K": -14, "model_keeps_the_order": null, "magnon_bandwidth_meV": null, "mean_spins_with_what_they_induce_μB": {"Ni": 2.0}, "chief_couplings": [{"pair": "Ni–Ni", "distance_Å": 2.97, "neighbours": 2, "spins": "opposed", "J_meV": -1.41}, {"pair": "Ni–Ni", "distance_Å": 7.23, "neighbours": 6, "spins": "67% opposed", "J_meV": -0.12}]}, "structure": {"cell": {"a": 7.231, "c": 5.932}, "sites": [["Fr", "2c", "1/3", "2/3", 0.25], ["Ni", "2a", 0, 0, 0], ["Cl", "6h", 0.8476, 0.6952, 0.25]], "relaxed_in": "r²SCAN+U+rVV10 (U = 2.4 eV on Ni)", "starting_structure": "a guess, made by putting other elements into another crystal's structure, with its cell estimated from like compounds, by learned potentials and a fit to DFT's volumes"}, "ground_state": {"method": "r²SCAN+U+rVV10", "program": "dft", "energy_above_hull_meV_per_atom": 0, "magnetic_order": "antiferromagnetic"}, "notes_on_the_results": {"notes": ["They are fitted to E = −Σ J e·e over pairs of unit vectors, so a positive J favours parallel spins. There are 3 couplings, out to 7.2 Å, which take in those of longer bonds. Of the couplings, 1 is too small to tell from none, and taken as none. The fit misses the energies by 0.11 meV per spin, where those energies span 3.3 meV per spin. So large a misfit could hide weak couplings that matter, so the results are rough.", "All of one atom's couplings add up to: Ni +3.06 meV. In such a sum each counts as positive where it favours this order. In the model, parallel spins lie 3.3 meV per spin above this order, with the structure held.", "Cooled in UppASD, the model ends in a spiral or canted state, 0.06 meV per spin below this order. That gain is 3.8% of the cooled state's energy. In that state the Ni–Ni pairs at 7.23 Å that are parallel in this order have a mean cosine of −0.50, and the Ni–Ni pairs at 7.23 Å that are opposed in this order have a mean cosine of −0.50. The gain is under twice what the fit misses its own energies by, so it doesn't show which state is really lower.", "In a classical Monte Carlo (UppASD) the cooled state orders at 4.4 K, against 12 K in mean field. Since that state isn't the collinear order that was calculated, neither of its temperatures is given as a value."]}, "run_times": {"this_property": ["r²SCAN+U+rVV10 single point, 7 runs (spin-polarised): from 37 s (10 atoms, 4×4×4 k-mesh) to 2.8 min (20 atoms, 32 k-points) on 4 vCPUs (AMD EPYC), summing to 9.2 min.", "r²SCAN+U+rVV10 single point, 3 runs (20 atoms, spin-polarised): from 45 s to 71 s (both of those: 24 k-points) on 16 vCPUs (Intel Xeon), summing to 3.0 min.", "UppASD, classical Heisenberg Monte Carlo temperature scan with the model's ground state (4 spins and 16 couplings per cell, supercells of some thousands of spins): 37 s on 16 vCPUs (AMD EPYC).", "Together these used 95 vCPU-minutes."]}}